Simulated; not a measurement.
{"series": "As on the Ga site of GaAs in a stack of In₀.₅Ga₀.₅P on GaAs(001), by its depth at interface 1, the (001) interface of GaAs under In₀.₅Ga₀.₅P", "what_changes": "its depth, and with it the local bonds and strain, and the potential of any built-in field, which in a glass is an accident of this small cell", "about": "These values are gathered from the members' own records, and the series may have further members that aren't given here. A pair of members is compared in the methods that have both. The methods disagree on it if two put it in opposite orders, each by more than any stated margin, and it's otherwise too close to tell if one is within that margin. Signs are counted likewise. A percentage is null where the mean size is within the margin. Agreement between methods doesn't show that they're right.", "quantities": [{"quantity": "the level +2/+1, in eV over the valence edge of GaAs", "methods_and_checks": ["Plane-wave PAW DFT, with waves that fade out about a cutoff of 510 eV and end at 561, the one k-point (¼, ¼, ¼) and 0.01 eV of Gaussian smearing. The meta-GGA r²SCAN and the screened hybrid HSE06 each relaxed all the atoms, at a fixed lattice. Each cell is a periodic stack of 200 to 350 atoms or so, and a charge's images are corrected for in a model of layered dielectrics. Each charge has the lowest form that a search found near that site with the charge kept at the defect. Where a level lies outside the stack's gap, one of its charges is only metastable, and may lie several eV over a form that gives its carrier to the bands. A layer's band edges are calculated apart, in the same functional on a k-mesh, and lined up by the potential at its inner atoms. They are the bulk material's, and lack a thin layer's confinement, though a monolayer's are those of the lone sheet. A crystal's have r²SCAN's shift from spin–orbit coupling, which nothing else has, and a glass's lie in the tails of its bands. Against 10 measured levels of dangling bonds at Si and SiC under SiO₂, HSE06 was 0.58 eV off on average (28% of the gap). That failed our check, as it did no better between like cases than predicting no change. On Si its +1/0 levels were on average 0.31 eV too low (28%), and its 0/−1 levels 0.13 eV too high (12%). On SiC those of a C adatom over a second-layer C, which may not be the measured centre, were 2.01 eV too high (62%). Against 46 measured levels of main-group defects in bulk crystals, placed in the middle of such stacks' channels, HSE06 gave a value for 43, and was 0.13 eV off on average (7% of the gap). That missed our marks, but beat predicting no change between like cases. Against 24 measured levels of transition metals placed likewise, HSE06 was 0.18 eV off on average (13% of the gap). That passed our check. Against 7 measured valence offsets of heterojunctions, HSE06 was 0.12 eV off on average (23% of their size). That missed our marks, but beat predicting no change between like cases. HSE06's isotropic hyperfine couplings were a median of 22% from 9 measured ones. That missed our marks, but beat predicting no change between like cases."], "members": [{"member": "9.1 Å into the GaAs from interface 2, the (001) interface of In₀.₅Ga₀.₅P under GaAs (at Ga54, which was bonded to four As)", "HSE06": 0.34, "HISS": 0.52, "TASK": 0.27, "r²SCAN": 0.08}, {"member": "6.3 Å into the GaAs from interface 1, the (001) interface of GaAs under In₀.₅Ga₀.₅P (at Ga69, which was bonded to four As)", "HSE06": 0.35, "HISS": 0.52, "TASK": 0.28, "r²SCAN": 0.08}, {"member": "3.5 Å into the GaAs from interface 1, the (001) interface of GaAs under In₀.₅Ga₀.₅P (at Ga85, which was bonded to four As)", "HSE06": 0.31, "HISS": 0.48, "TASK": 0.24, "r²SCAN": 0.05}, {"member": "0.6 Å into the GaAs from interface 1, the (001) interface of GaAs under In₀.₅Ga₀.₅P (at Ga101, which was bonded to two As and two P)", "HSE06": 0.23, "HISS": 0.4, "TASK": 0.12, "r²SCAN": -0.04}], "agreement": {"margin": 0.05, "HISS against HSE06": {"on_each_member's_sign": {"agree": 4, "disagree": 0}, "on_each_pair's_order": {"agree": 3, "disagree": 0, "too_close_to_tell": 3}, "mean_difference": 0.173, "mean_absolute_difference_as_percent_of_the_mean_size": 56.1, "mean_absolute_difference_in_changes_between_members_as_percent_of_their_mean_size": 7.7}, "TASK against HSE06": {"on_each_member's_sign": {"agree": 4, "disagree": 0}, "on_each_pair's_order": {"agree": 3, "disagree": 0, "too_close_to_tell": 3}, "mean_difference": -0.08, "mean_absolute_difference_as_percent_of_the_mean_size": 26.0, "mean_absolute_difference_in_changes_between_members_as_percent_of_their_mean_size": 30.8}, "r²SCAN against HSE06": {"on_each_member's_sign": {"agree": 2, "disagree": 0, "too_close_to_tell": 2}, "on_each_pair's_order": {"agree": 3, "disagree": 0, "too_close_to_tell": 3}, "mean_difference": -0.265, "mean_absolute_difference_as_percent_of_the_mean_size": 86.2, "mean_absolute_difference_in_changes_between_members_as_percent_of_their_mean_size": 10.3}}}, {"quantity": "the level +1/0, in eV over the valence edge of GaAs", "methods_and_checks": ["Plane-wave PAW DFT, with waves that fade out about a cutoff of 510 eV and end at 561, the one k-point (¼, ¼, ¼) and 0.01 eV of Gaussian smearing. The meta-GGA r²SCAN and the screened hybrid HSE06 each relaxed all the atoms, at a fixed lattice. Each cell is a periodic stack of 200 to 350 atoms or so, and a charge's images are corrected for in a model of layered dielectrics. Each charge has the lowest form that a search found near that site with the charge kept at the defect. Where a level lies outside the stack's gap, one of its charges is only metastable, and may lie several eV over a form that gives its carrier to the bands. A layer's band edges are calculated apart, in the same functional on a k-mesh, and lined up by the potential at its inner atoms. They are the bulk material's, and lack a thin layer's confinement, though a monolayer's are those of the lone sheet. A crystal's have r²SCAN's shift from spin–orbit coupling, which nothing else has, and a glass's lie in the tails of its bands. Against 10 measured levels of dangling bonds at Si and SiC under SiO₂, HSE06 was 0.58 eV off on average (28% of the gap). That failed our check, as it did no better between like cases than predicting no change. On Si its +1/0 levels were on average 0.31 eV too low (28%), and its 0/−1 levels 0.13 eV too high (12%). On SiC those of a C adatom over a second-layer C, which may not be the measured centre, were 2.01 eV too high (62%). Against 46 measured levels of main-group defects in bulk crystals, placed in the middle of such stacks' channels, HSE06 gave a value for 43, and was 0.13 eV off on average (7% of the gap). That missed our marks, but beat predicting no change between like cases. Against 24 measured levels of transition metals placed likewise, HSE06 was 0.18 eV off on average (13% of the gap). That passed our check. Against 7 measured valence offsets of heterojunctions, HSE06 was 0.12 eV off on average (23% of their size). That missed our marks, but beat predicting no change between like cases. HSE06's isotropic hyperfine couplings were a median of 22% from 9 measured ones. That missed our marks, but beat predicting no change between like cases."], "members": [{"member": "9.1 Å into the GaAs from interface 2, the (001) interface of In₀.₅Ga₀.₅P under GaAs (at Ga54, which was bonded to four As)", "HSE06": 0.7, "HISS": 0.91, "TASK": 0.68, "r²SCAN": 0.46}, {"member": "6.3 Å into the GaAs from interface 1, the (001) interface of GaAs under In₀.₅Ga₀.₅P (at Ga69, which was bonded to four As)", "HSE06": 0.71, "HISS": 0.91, "TASK": 0.69, "r²SCAN": 0.47}, {"member": "3.5 Å into the GaAs from interface 1, the (001) interface of GaAs under In₀.₅Ga₀.₅P (at Ga85, which was bonded to four As)", "HSE06": 0.67, "HISS": 0.88, "TASK": 0.65, "r²SCAN": 0.43}, {"member": "0.6 Å into the GaAs from interface 1, the (001) interface of GaAs under In₀.₅Ga₀.₅P (at Ga101, which was bonded to two As and two P)", "HSE06": 0.57, "HISS": 0.77, "TASK": 0.49, "r²SCAN": 0.32}], "agreement": {"margin": 0.05, "HISS against HSE06": {"on_each_member's_sign": {"agree": 4, "disagree": 0}, "on_each_pair's_order": {"agree": 3, "disagree": 0, "too_close_to_tell": 3}, "mean_difference": 0.205, "mean_absolute_difference_as_percent_of_the_mean_size": 30.9, "mean_absolute_difference_in_changes_between_members_as_percent_of_their_mean_size": 8.9}, "TASK against HSE06": {"on_each_member's_sign": {"agree": 4, "disagree": 0}, "on_each_pair's_order": {"agree": 3, "disagree": 0, "too_close_to_tell": 3}, "mean_difference": -0.035, "mean_absolute_difference_as_percent_of_the_mean_size": 5.3, "mean_absolute_difference_in_changes_between_members_as_percent_of_their_mean_size": 40.0}, "r²SCAN against HSE06": {"on_each_member's_sign": {"agree": 4, "disagree": 0}, "on_each_pair's_order": {"agree": 3, "disagree": 0, "too_close_to_tell": 3}, "mean_difference": -0.242, "mean_absolute_difference_as_percent_of_the_mean_size": 36.6, "mean_absolute_difference_in_changes_between_members_as_percent_of_their_mean_size": 6.7}}}, {"quantity": "the level 0/−1, in eV over the valence edge of GaAs", "methods_and_checks": ["Plane-wave PAW DFT, with waves that fade out about a cutoff of 510 eV and end at 561, the one k-point (¼, ¼, ¼) and 0.01 eV of Gaussian smearing. The meta-GGA r²SCAN and the screened hybrid HSE06 each relaxed all the atoms, at a fixed lattice. Each cell is a periodic stack of 200 to 350 atoms or so, and a charge's images are corrected for in a model of layered dielectrics. Each charge has the lowest form that a search found near that site with the charge kept at the defect. Where a level lies outside the stack's gap, one of its charges is only metastable, and may lie several eV over a form that gives its carrier to the bands. A layer's band edges are calculated apart, in the same functional on a k-mesh, and lined up by the potential at its inner atoms. They are the bulk material's, and lack a thin layer's confinement, though a monolayer's are those of the lone sheet. A crystal's have r²SCAN's shift from spin–orbit coupling, which nothing else has, and a glass's lie in the tails of its bands. Against 10 measured levels of dangling bonds at Si and SiC under SiO₂, HSE06 was 0.58 eV off on average (28% of the gap). That failed our check, as it did no better between like cases than predicting no change. On Si its +1/0 levels were on average 0.31 eV too low (28%), and its 0/−1 levels 0.13 eV too high (12%). On SiC those of a C adatom over a second-layer C, which may not be the measured centre, were 2.01 eV too high (62%). Against 46 measured levels of main-group defects in bulk crystals, placed in the middle of such stacks' channels, HSE06 gave a value for 43, and was 0.13 eV off on average (7% of the gap). That missed our marks, but beat predicting no change between like cases. Against 24 measured levels of transition metals placed likewise, HSE06 was 0.18 eV off on average (13% of the gap). That passed our check. Against 7 measured valence offsets of heterojunctions, HSE06 was 0.12 eV off on average (23% of their size). That missed our marks, but beat predicting no change between like cases. HSE06's isotropic hyperfine couplings were a median of 22% from 9 measured ones. That missed our marks, but beat predicting no change between like cases."], "members": [{"member": "9.1 Å into the GaAs from interface 2, the (001) interface of In₀.₅Ga₀.₅P under GaAs (at Ga54, which was bonded to four As)", "HSE06": 1.62, "HISS": 1.86, "TASK": 1.59, "r²SCAN": 1.39}, {"member": "6.3 Å into the GaAs from interface 1, the (001) interface of GaAs under In₀.₅Ga₀.₅P (at Ga69, which was bonded to four As)", "HSE06": 1.63, "HISS": 1.86, "TASK": 1.59, "r²SCAN": 1.4}, {"member": "0.6 Å into the GaAs from interface 1, the (001) interface of GaAs under In₀.₅Ga₀.₅P (at Ga101, which was bonded to two As and two P)", "HSE06": 1.56, "HISS": 1.75, "TASK": 1.56, "r²SCAN": 1.31}], "agreement": {"margin": 0.05, "HISS against HSE06": {"on_each_member's_sign": {"agree": 3, "disagree": 0}, "on_each_pair's_order": {"agree": 2, "disagree": 0, "too_close_to_tell": 1}, "mean_difference": 0.22, "mean_absolute_difference_as_percent_of_the_mean_size": 13.7, "mean_absolute_difference_in_changes_between_members_as_percent_of_their_mean_size": null}, "TASK against HSE06": {"on_each_member's_sign": {"agree": 3, "disagree": 0}, "on_each_pair's_order": {"agree": 0, "disagree": 0, "too_close_to_tell": 3}, "mean_difference": -0.0233, "mean_absolute_difference_as_percent_of_the_mean_size": 1.5, "mean_absolute_difference_in_changes_between_members_as_percent_of_their_mean_size": null}, "r²SCAN against HSE06": {"on_each_member's_sign": {"agree": 3, "disagree": 0}, "on_each_pair's_order": {"agree": 2, "disagree": 0, "too_close_to_tell": 1}, "mean_difference": -0.237, "mean_absolute_difference_as_percent_of_the_mean_size": 14.8, "mean_absolute_difference_in_changes_between_members_as_percent_of_their_mean_size": null}}}, {"quantity": "the formation energy of charge +2, in eV, with atoms exchanged with their elements and the Fermi level at the valence edge of GaAs", "methods_and_checks": ["Plane-wave PAW DFT, with waves that fade out about a cutoff of 510 eV and end at 561, the one k-point (¼, ¼, ¼) and 0.01 eV of Gaussian smearing. The meta-GGA r²SCAN and the screened hybrid HSE06 each relaxed all the atoms, at a fixed lattice. Each cell is a periodic stack of 200 to 350 atoms or so, and a charge's images are corrected for in a model of layered dielectrics. Each charge has the lowest form that a search found near that site with the charge kept at the defect. Where a level lies outside the stack's gap, one of its charges is only metastable, and may lie several eV over a form that gives its carrier to the bands. A layer's band edges are calculated apart, in the same functional on a k-mesh, and lined up by the potential at its inner atoms. They are the bulk material's, and lack a thin layer's confinement, though a monolayer's are those of the lone sheet. A crystal's have r²SCAN's shift from spin–orbit coupling, which nothing else has, and a glass's lie in the tails of its bands. Against 10 measured levels of dangling bonds at Si and SiC under SiO₂, HSE06 was 0.58 eV off on average (28% of the gap). That failed our check, as it did no better between like cases than predicting no change. On Si its +1/0 levels were on average 0.31 eV too low (28%), and its 0/−1 levels 0.13 eV too high (12%). On SiC those of a C adatom over a second-layer C, which may not be the measured centre, were 2.01 eV too high (62%). Against 46 measured levels of main-group defects in bulk crystals, placed in the middle of such stacks' channels, HSE06 gave a value for 43, and was 0.13 eV off on average (7% of the gap). That missed our marks, but beat predicting no change between like cases. Against 24 measured levels of transition metals placed likewise, HSE06 was 0.18 eV off on average (13% of the gap). That passed our check. Against 7 measured valence offsets of heterojunctions, HSE06 was 0.12 eV off on average (23% of their size). That missed our marks, but beat predicting no change between like cases. HSE06's isotropic hyperfine couplings were a median of 22% from 9 measured ones. That missed our marks, but beat predicting no change between like cases."], "members": [{"member": "9.1 Å into the GaAs from interface 2, the (001) interface of In₀.₅Ga₀.₅P under GaAs (at Ga54, which was bonded to four As)", "HSE06": 1.49, "HISS": 1.36, "r²SCAN": 1.9}, {"member": "6.3 Å into the GaAs from interface 1, the (001) interface of GaAs under In₀.₅Ga₀.₅P (at Ga69, which was bonded to four As)", "HSE06": 1.49, "HISS": 1.35, "r²SCAN": 1.89}, {"member": "3.5 Å into the GaAs from interface 1, the (001) interface of GaAs under In₀.₅Ga₀.₅P (at Ga85, which was bonded to four As)", "HSE06": 1.55, "HISS": 1.41, "r²SCAN": 1.95}, {"member": "0.6 Å into the GaAs from interface 1, the (001) interface of GaAs under In₀.₅Ga₀.₅P (at Ga101, which was bonded to two As and two P)", "HSE06": 1.8, "HISS": 1.67, "r²SCAN": 2.19}], "agreement": {"margin": 0.05, "all methods": {"on_each_member's_sign": {"agree": 4, "disagree": 0}, "on_each_pair's_order": {"agree": 4, "disagree": 0, "too_close_to_tell": 2}}, "HISS against HSE06": {"on_each_member's_sign": {"agree": 4, "disagree": 0}, "on_each_pair's_order": {"agree": 4, "disagree": 0, "too_close_to_tell": 2}, "mean_difference": -0.135, "mean_absolute_difference_as_percent_of_the_mean_size": 8.5, "mean_absolute_difference_in_changes_between_members_as_percent_of_their_mean_size": 4.0}, "r²SCAN against HSE06": {"on_each_member's_sign": {"agree": 4, "disagree": 0}, "on_each_pair's_order": {"agree": 4, "disagree": 0, "too_close_to_tell": 2}, "mean_difference": 0.4, "mean_absolute_difference_as_percent_of_the_mean_size": 25.3, "mean_absolute_difference_in_changes_between_members_as_percent_of_their_mean_size": 6.1}}}, {"quantity": "the formation energy of charge +1, in eV, with atoms exchanged with their elements and the Fermi level at the valence edge of GaAs", "methods_and_checks": ["Plane-wave PAW DFT, with waves that fade out about a cutoff of 510 eV and end at 561, the one k-point (¼, ¼, ¼) and 0.01 eV of Gaussian smearing. The meta-GGA r²SCAN and the screened hybrid HSE06 each relaxed all the atoms, at a fixed lattice. Each cell is a periodic stack of 200 to 350 atoms or so, and a charge's images are corrected for in a model of layered dielectrics. Each charge has the lowest form that a search found near that site with the charge kept at the defect. Where a level lies outside the stack's gap, one of its charges is only metastable, and may lie several eV over a form that gives its carrier to the bands. A layer's band edges are calculated apart, in the same functional on a k-mesh, and lined up by the potential at its inner atoms. They are the bulk material's, and lack a thin layer's confinement, though a monolayer's are those of the lone sheet. A crystal's have r²SCAN's shift from spin–orbit coupling, which nothing else has, and a glass's lie in the tails of its bands. Against 10 measured levels of dangling bonds at Si and SiC under SiO₂, HSE06 was 0.58 eV off on average (28% of the gap). That failed our check, as it did no better between like cases than predicting no change. On Si its +1/0 levels were on average 0.31 eV too low (28%), and its 0/−1 levels 0.13 eV too high (12%). On SiC those of a C adatom over a second-layer C, which may not be the measured centre, were 2.01 eV too high (62%). Against 46 measured levels of main-group defects in bulk crystals, placed in the middle of such stacks' channels, HSE06 gave a value for 43, and was 0.13 eV off on average (7% of the gap). That missed our marks, but beat predicting no change between like cases. Against 24 measured levels of transition metals placed likewise, HSE06 was 0.18 eV off on average (13% of the gap). That passed our check. Against 7 measured valence offsets of heterojunctions, HSE06 was 0.12 eV off on average (23% of their size). That missed our marks, but beat predicting no change between like cases. HSE06's isotropic hyperfine couplings were a median of 22% from 9 measured ones. That missed our marks, but beat predicting no change between like cases."], "members": [{"member": "9.1 Å into the GaAs from interface 2, the (001) interface of In₀.₅Ga₀.₅P under GaAs (at Ga54, which was bonded to four As)", "HSE06": 1.83, "HISS": 1.87, "r²SCAN": 1.97}, {"member": "6.3 Å into the GaAs from interface 1, the (001) interface of GaAs under In₀.₅Ga₀.₅P (at Ga69, which was bonded to four As)", "HSE06": 1.84, "HISS": 1.88, "r²SCAN": 1.98}, {"member": "3.5 Å into the GaAs from interface 1, the (001) interface of GaAs under In₀.₅Ga₀.₅P (at Ga85, which was bonded to four As)", "HSE06": 1.85, "HISS": 1.89, "r²SCAN": 1.99}, {"member": "0.6 Å into the GaAs from interface 1, the (001) interface of GaAs under In₀.₅Ga₀.₅P (at Ga101, which was bonded to two As and two P)", "HSE06": 2.02, "HISS": 2.07, "r²SCAN": 2.15}], "agreement": {"margin": 0.05, "all methods": {"on_each_member's_sign": {"agree": 4, "disagree": 0}, "on_each_pair's_order": {"agree": 3, "disagree": 0, "too_close_to_tell": 3}}, "HISS against HSE06": {"on_each_member's_sign": {"agree": 4, "disagree": 0}, "on_each_pair's_order": {"agree": 3, "disagree": 0, "too_close_to_tell": 3}, "mean_difference": 0.0425, "mean_absolute_difference_as_percent_of_the_mean_size": 2.3, "mean_absolute_difference_in_changes_between_members_as_percent_of_their_mean_size": 5.2}, "r²SCAN against HSE06": {"on_each_member's_sign": {"agree": 4, "disagree": 0}, "on_each_pair's_order": {"agree": 3, "disagree": 0, "too_close_to_tell": 3}, "mean_difference": 0.137, "mean_absolute_difference_as_percent_of_the_mean_size": 7.3, "mean_absolute_difference_in_changes_between_members_as_percent_of_their_mean_size": 5.2}}}, {"quantity": "the formation energy of charge 0, in eV, with atoms exchanged with their elements", "methods_and_checks": ["Plane-wave PAW DFT, with waves that fade out about a cutoff of 510 eV and end at 561, the one k-point (¼, ¼, ¼) and 0.01 eV of Gaussian smearing. The meta-GGA r²SCAN and the screened hybrid HSE06 each relaxed all the atoms, at a fixed lattice. Each cell is a periodic stack of 200 to 350 atoms or so, and a charge's images are corrected for in a model of layered dielectrics. Each charge has the lowest form that a search found near that site with the charge kept at the defect. Where a level lies outside the stack's gap, one of its charges is only metastable, and may lie several eV over a form that gives its carrier to the bands. A layer's band edges are calculated apart, in the same functional on a k-mesh, and lined up by the potential at its inner atoms. They are the bulk material's, and lack a thin layer's confinement, though a monolayer's are those of the lone sheet. A crystal's have r²SCAN's shift from spin–orbit coupling, which nothing else has, and a glass's lie in the tails of its bands. Against 10 measured levels of dangling bonds at Si and SiC under SiO₂, HSE06 was 0.58 eV off on average (28% of the gap). That failed our check, as it did no better between like cases than predicting no change. On Si its +1/0 levels were on average 0.31 eV too low (28%), and its 0/−1 levels 0.13 eV too high (12%). On SiC those of a C adatom over a second-layer C, which may not be the measured centre, were 2.01 eV too high (62%). Against 46 measured levels of main-group defects in bulk crystals, placed in the middle of such stacks' channels, HSE06 gave a value for 43, and was 0.13 eV off on average (7% of the gap). That missed our marks, but beat predicting no change between like cases. Against 24 measured levels of transition metals placed likewise, HSE06 was 0.18 eV off on average (13% of the gap). That passed our check. Against 7 measured valence offsets of heterojunctions, HSE06 was 0.12 eV off on average (23% of their size). That missed our marks, but beat predicting no change between like cases. HSE06's isotropic hyperfine couplings were a median of 22% from 9 measured ones. That missed our marks, but beat predicting no change between like cases."], "members": [{"member": "9.1 Å into the GaAs from interface 2, the (001) interface of In₀.₅Ga₀.₅P under GaAs (at Ga54, which was bonded to four As)", "HSE06": 2.53, "HISS": 2.78, "r²SCAN": 2.43}, {"member": "6.3 Å into the GaAs from interface 1, the (001) interface of GaAs under In₀.₅Ga₀.₅P (at Ga69, which was bonded to four As)", "HSE06": 2.54, "HISS": 2.79, "r²SCAN": 2.44}, {"member": "3.5 Å into the GaAs from interface 1, the (001) interface of GaAs under In₀.₅Ga₀.₅P (at Ga85, which was bonded to four As)", "HSE06": 2.53, "HISS": 2.77, "r²SCAN": 2.42}, {"member": "0.6 Å into the GaAs from interface 1, the (001) interface of GaAs under In₀.₅Ga₀.₅P (at Ga101, which was bonded to two As and two P)", "HSE06": 2.59, "HISS": 2.84, "r²SCAN": 2.48}], "agreement": {"margin": 0.05, "all methods": {"on_each_member's_sign": {"agree": 4, "disagree": 0}, "on_each_pair's_order": {"agree": 1, "disagree": 0, "too_close_to_tell": 5}}, "HISS against HSE06": {"on_each_member's_sign": {"agree": 4, "disagree": 0}, "on_each_pair's_order": {"agree": 2, "disagree": 0, "too_close_to_tell": 4}, "mean_difference": 0.248, "mean_absolute_difference_as_percent_of_the_mean_size": 9.7, "mean_absolute_difference_in_changes_between_members_as_percent_of_their_mean_size": null}, "r²SCAN against HSE06": {"on_each_member's_sign": {"agree": 4, "disagree": 0}, "on_each_pair's_order": {"agree": 1, "disagree": 0, "too_close_to_tell": 5}, "mean_difference": -0.105, "mean_absolute_difference_as_percent_of_the_mean_size": 4.1, "mean_absolute_difference_in_changes_between_members_as_percent_of_their_mean_size": null}}}, {"quantity": "the formation energy of charge −1, in eV, with atoms exchanged with their elements and the Fermi level at the valence edge of GaAs", "methods_and_checks": ["Plane-wave PAW DFT, with waves that fade out about a cutoff of 510 eV and end at 561, the one k-point (¼, ¼, ¼) and 0.01 eV of Gaussian smearing. The meta-GGA r²SCAN and the screened hybrid HSE06 each relaxed all the atoms, at a fixed lattice. Each cell is a periodic stack of 200 to 350 atoms or so, and a charge's images are corrected for in a model of layered dielectrics. Each charge has the lowest form that a search found near that site with the charge kept at the defect. Where a level lies outside the stack's gap, one of its charges is only metastable, and may lie several eV over a form that gives its carrier to the bands. A layer's band edges are calculated apart, in the same functional on a k-mesh, and lined up by the potential at its inner atoms. They are the bulk material's, and lack a thin layer's confinement, though a monolayer's are those of the lone sheet. A crystal's have r²SCAN's shift from spin–orbit coupling, which nothing else has, and a glass's lie in the tails of its bands. Against 10 measured levels of dangling bonds at Si and SiC under SiO₂, HSE06 was 0.58 eV off on average (28% of the gap). That failed our check, as it did no better between like cases than predicting no change. On Si its +1/0 levels were on average 0.31 eV too low (28%), and its 0/−1 levels 0.13 eV too high (12%). On SiC those of a C adatom over a second-layer C, which may not be the measured centre, were 2.01 eV too high (62%). Against 46 measured levels of main-group defects in bulk crystals, placed in the middle of such stacks' channels, HSE06 gave a value for 43, and was 0.13 eV off on average (7% of the gap). That missed our marks, but beat predicting no change between like cases. Against 24 measured levels of transition metals placed likewise, HSE06 was 0.18 eV off on average (13% of the gap). That passed our check. Against 7 measured valence offsets of heterojunctions, HSE06 was 0.12 eV off on average (23% of their size). That missed our marks, but beat predicting no change between like cases. HSE06's isotropic hyperfine couplings were a median of 22% from 9 measured ones. That missed our marks, but beat predicting no change between like cases."], "members": [{"member": "9.1 Å into the GaAs from interface 2, the (001) interface of In₀.₅Ga₀.₅P under GaAs (at Ga54, which was bonded to four As)", "HSE06": 4.16, "HISS": 4.63, "r²SCAN": 3.83}, {"member": "6.3 Å into the GaAs from interface 1, the (001) interface of GaAs under In₀.₅Ga₀.₅P (at Ga69, which was bonded to four As)", "HSE06": 4.17, "HISS": 4.65, "r²SCAN": 3.84}, {"member": "0.6 Å into the GaAs from interface 1, the (001) interface of GaAs under In₀.₅Ga₀.₅P (at Ga101, which was bonded to two As and two P)", "HSE06": 4.16, "HISS": 4.58, "r²SCAN": 3.79}], "agreement": {"margin": 0.05, "all methods": {"on_each_member's_sign": {"agree": 3, "disagree": 0}, "on_each_pair's_order": {"agree": 0, "disagree": 0, "too_close_to_tell": 3}}, "HISS against HSE06": {"on_each_member's_sign": {"agree": 3, "disagree": 0}, "on_each_pair's_order": {"agree": 0, "disagree": 0, "too_close_to_tell": 3}, "mean_difference": 0.457, "mean_absolute_difference_as_percent_of_the_mean_size": 11.0, "mean_absolute_difference_in_changes_between_members_as_percent_of_their_mean_size": null}, "r²SCAN against HSE06": {"on_each_member's_sign": {"agree": 3, "disagree": 0}, "on_each_pair's_order": {"agree": 0, "disagree": 0, "too_close_to_tell": 3}, "mean_difference": -0.343, "mean_absolute_difference_as_percent_of_the_mean_size": 8.2, "mean_absolute_difference_in_changes_between_members_as_percent_of_their_mean_size": null}}}]}